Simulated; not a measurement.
{"material": "amorphous SiO₂/largely crystalline HfO₂ with an oxide layer of 75% Be and 25% Ti", "family": "dipole layers between amorphous silica and largely crystalline hafnia", "design": {"dopant": "Ti", "codopant": "Be", "share": 75}, "added_cations_1e14_per_cm2": {"Be": 5.44, "Ti": 1.81}, "method": "Learned potentials made this structure. NEP89 quenched the two films, and PET-MAD relaxed them, and then, with every mass set to 25 u, melted the middle of the stack at 5000 K, held it at 3200 K for 4.5 ps, cooled it to 1400 K in 9 ps and then to 100 K, and relaxed it. r²SCAN in our DFT code at 500 eV (PAW, Γ point, dipole correction) then relaxed it for up to 12 steps, towards 0.12 eV/Å. Atoms tagged 0 stayed where the potentials put them, and those tagged 2 moved as one body. The undoped stacks' and crystalline oxides' values were calculated beforehand in our DFT code, with the same PAW files. A threshold shift is the vacuum step of a blank, which is the same stack with a layer of HfO₂, less this stack's.", "check_against_measurements": {"summary": "This method missed its check against measured shifts twice. At first, against the stack with no layer, only three of La, Al, Y, Mg and Sc had the right sign, where four were asked. The blank was brought in after that, and Ti, Ta, Sr and three lanthanides were tried, the last with Y standing in for them in the melt. Differences between layers were then 0.32 V off (root mean square), where 0.25 was allowed and predicting no change gives 0.44. Against the blank, ten of the 11 shifts were too negative, and two of the three measured as positive weren't reproduced. The most negative shift was about twice the largest reported for it, and for the four new elements with negative measured shifts, differences were no better than predicting none. So the check supports a large change's direction, and not its size. Most measured doses are unknown, and two values are inferred from abstracts. The other elements, and the gap, thickness and energy, are unchecked.", "properties": {"threshold shift": {"bar": "missed, with differences between layers 0.32 V off, where 0.25 was allowed and predicting no change gives 0.44, and two of three measured positive shifts not reproduced", "least_change_taken_as_resolved": "0.75 V"}}}, "limits": "There is no silicon channel, gate metal or fixed charge, and the layer was put at the interface by hand. The potentials have no explicit long-range electrostatics. PET-MAD's energies favour large dipoles more than r²SCAN's do, so it probably exaggerates differences between layers. The slab's free faces can set its gap. The melt's height is fixed by an assumed volume for each oxide, which the added thickness mostly repeats.", "zero_of_the_shifts": "The blank only adds HfO₂ to HfO₂, which should shift nothing, yet its vacuum step lies 0.26 ± 0.05 V from that of the stack with no layer, for an unknown cause. So the zero of these shifts is unsure by about that much, and those from the blank were mostly more negative than the measured ones.", "cells": 128, "threshold_shift_V": {"mean": 0.125, "standard_error": 0.074}, "added_thickness_angstrom": {"mean": 1.446, "standard_error": 0.023}, "slab_gap_r2SCAN_plus_HSE06_opening_eV": {"mean": 4.45, "standard_error": 0.044}, "energy_per_cation_from_crystalline_oxide_eV": {"mean": 0.411, "standard_error": 0.033}, "single_cells_shifts_V": [-0.11, -0.83, -2.01, -0.71, 0.29, 2.01, 1.09, -1.31, 0.19, -0.09, 0.3, 0.59, 0.72, -0.15, 0.6, 0.63, -0.01, 0.06, 0.34, -0.17, -0.42, 0.46, -0.04, -0.36, 0.13, 0.35, -1.14, 0.09, -0.31, 0.25, 0.18, 0.19, 0.69, -0.07, 0.79, -0.38, -0.63, -0.2, 0.66, 1.21, 0.11, 1.01, 0.9, -0.53, -0.85, 0.61, -0.03, 0.79, -0.65, 0.35, 0.31, 0.68, 1.22, 0.68, 0.5, 0.38, -0.95, -0.62, 0.28, -0.45, -0.39, 0.05, -0.41, -0.81, -0.5, 0.82, -1.32, 0.61, -0.62, -0.19, -0.53, 0.66, 0.91, -0.71, 0.43, -0.67, 0.58, 0.86, -0.85, -0.75, 0.46, 1.42, -1.15, 0.74, 1.15, 0.61, -1.35, 0.65, 0.93, -0.84, 0.32, 0.56, 1.81, -1.24, 0.56, -0.06, -1.14, -2.03, 0.38, -1.53, -0.48, -1.17, 0.98, -0.14, 1.28, 0.59, 1.46, 1.0, -0.03, 0.03, -0.68, -0.82, 1.61, 1.62, 0.5, -0.14, 1.94, -0.99, 1.48, 0.17, 1.81, 0.08, 1.87, -0.34, 0.82, -1.0, -0.08, 0.54], "report": "Means over 128 cells, each ± its standard error. Learned potentials melted, quenched and relaxed them, and r²SCAN relaxed their middles further.\nThreshold shift from the blank: +0.12 ± 0.07 V. Single cells scatter by 0.84 V, with quartiles of −0.48, +0.18 and +0.66 V.\nThat is a dipole of +0.05 ± 0.03 D for each added cation, counted positive where the hafnia's side is positive.\nFrom the stack with no layer, the shift would be +0.39 ± 0.08 V. The check against measurements didn't settle which zero is better.\nFormal ionic charges on the same atoms, with no electronic screening, would give +0.16 ± 0.28 V from the blank.\nIn 4 of the cells, HSE06 at fixed atoms moves the shift by −0.05 ± 0.03 V. That isn't included.\nNo measured shift was compared for Be.\nMeasured with Ti alone, in other stacks: about +0.25 V for 1 nm of its oxide (Maeng et al., Applied Physics Letters 96, 082905, 2010).\nBe: effective coordination number 3.2, with Be–O bonds of 1.58 Å. Of its oxygens, 45% also bind Si and 60% Hf. Its depths have a standard deviation of 2.1 Å.\nTi: effective coordination number 4.2, with Ti–O bonds of 1.86 Å. Of its oxygens, 33% also bind Si and 62% Hf. Its depths have a standard deviation of 1.6 Å.\nAgainst the stack with no layer, Si–O–Si bridges change by −2.8 ± 0.2 a cell, and oxygens on just one Si by +5.7 ± 0.4. Against the blank, whose HfO₂ itself opens about two bridges, they change by −0.8 ± 0.2 and +1.6 ± 0.4.\nThickness added to the stack with no layer: +1.45 ± 0.02 Å. The melt was held 1.37 Å taller, by an assumed 18.9 Å³ for each added cation with its oxygen, so this thickness mostly repeats an input.\nGap of the whole slab: 4.45 ± 0.04 eV, against 5.09 in the blank. It is r²SCAN's mean of 3.16 eV, plus the 1.29 eV that HSE06 adds in 4 of the cells.\nIn r²SCAN the highest filled state lies 94% on O, with 29% in the two unmelted outer layers. In r²SCAN the lowest empty state lies 70% on Ti, 22% on O, 5% on Hf, with 4% in the two unmelted outer layers. A state's shares are as our DFT code divides it among the atoms, and another division would give other shares.\nEnergy to take in a cation from BeO (space group 186, relaxed in r²SCAN in VASP) and TiO₂ (space group 136, relaxed in r²SCAN in VASP): +0.41 ± 0.03 eV. It includes what the fast quench leaves in the glass.\nr²SCAN's root mean square force on the melted atoms was 0.18 eV/Å before it relaxed them. The largest force left in a cell has a median of 0.10 eV/Å, and is at most 2.65.", "run_times": ["melt and quench of 2 cells with the learned potential PET-MAD, 64 runs (162 atoms): 3,351 to 7,059 s each on 4 vCPUs (AMD EPYC).", "r²SCAN relaxation in our DFT code, 128 runs (162 atoms): 124 to 1,234 s each on 16 vCPUs (AMD EPYC, Intel Xeon).", "HSE06 single point in our DFT code, 4 runs (162 atoms): 381 to 1,154 s each on 16 vCPUs (AMD EPYC, Intel Xeon)."]}